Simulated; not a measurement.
{"formula": "AmSbO4", "space_group": "P2_1/c", "property": "effective masses", "method": {"name": "r²SCAN without spin–orbit coupling or phonons, as the bare bands' conductivity masses, averaged over each edge's carriers at 300 K", "program": "The DFT code and BoltzTraP2 26.3.1"}, "notes": ["A carrier's mass is the harmonic mean over directions.", "The distance to the next band is the least at one k-point, among the states within 0.1 eV of the edge.", "The moments are held in their order, which a real crystal may have lost at 300 K. Another order, even of nearly the same energy, can halve or double a heavy mass.", "Values are capped at 50 mₑ. A heavier mass is only rough, and the interpolation's noise can make it far too light.", "In reality an actinide's 5f bands are much changed by spin–orbit coupling and by correlation, which are left out, so the figures for any edge that is made of them are only a rough guide.", "The remaining notes are on the crystal's structure and ground state.", "Rough estimates, from structures that learned potentials relaxed, put some other structures of this formula higher, and DFT didn't calculate them.", "Nearly all the compounds of Am from which the hull is built are copies of like elements' compounds, so a missing competing phase is likelier than usual.", "A partly filled 5f shell has several states in r²SCAN, and a calculation can end in one that is up to 0.1 eV per atom above the lowest, with another gap and another ranking of the magnetic orders. In our tests against measurement, r²SCAN bound trivalent americium too weakly, by about 0.8 eV for each Am atom, and tetravalent by 0.4. So it can make americium divalent where it really isn't.", "The ground state's moments on americium are the spins alone, without the orbital moments that spin–orbit coupling brings. In trivalent americium, the usual kind, the orbital moment cancels the spin, so americium may really have no moment.", "r²SCAN puts the filled 5f levels of americium too high and the empty ones too low, so the real gap may be much wider than r²SCAN's, as it was by 1.5 to 2 eV in our tests of three dioxides.", "The ground state's two gaps alone don't show whether spin–orbit coupling has inverted the bands.", "With spin–orbit coupling a gap in r²SCAN is usually too narrow, unless the bands are inverted, so it needn't be nearer the real one than the gap without.", "r²SCAN can choose the wrong magnetic order, or give one to a crystal that really has none."], "caution": "Some of these results are doubtful; see the notes after them.", "values": {"electron_mass_mₑ": 4.3, "electron_masses_by_direction_mₑ": {"along b": 3.3, "at 5° from [101]": 3.8, "at 4° from [10−1]": 7.2}, "electron_density_of_states_mass_mₑ": 2.0, "effective_density_of_conduction_states_at_300_K_per_cm3": 7.2e+19, "conduction_bottom_at": "Γ", "distance_to_the_next_conduction_band_of_its_spin_eV": 0.06, "hole_mass_mₑ": 45, "hole_masses_by_direction_mₑ": {"along b": 25, "at 7° from [101]": 43, "at 6° from [10−1]": "over 50"}, "hole_density_of_states_mass_mₑ": 20, "effective_density_of_valence_states_at_300_K_per_cm3": 2.3e+21, "valence_top_at": "Γ", "distance_to_the_next_valence_band_of_its_spin_eV": 0.0}, "structure": {"cell": {"a": 7.697, "b": 5.462, "c": 7.656, "beta": 100.29}, "sites": [["Am", "4e", 0.1454, 0.2291, 0.3986], ["Sb", "4e", 0.3371, 0.7327, 0.1976], ["O", "4e", 0.1221, 0.5179, 0.1696], ["O", "4e", 0.1653, -0.003, 0.1322], ["O", "4e", 0.3302, 0.6408, 0.9437], ["O", "4e", 0.4424, 0.0844, 0.8007]], "relaxed_in": "r²SCAN", "starting_structure": "a guess, made by putting other elements into another crystal's structure, with its cell estimated from like compounds, by learned potentials and a fit to DFT's volumes"}, "ground_state": {"method": "r²SCAN", "program": "dft", "energy_above_hull_meV_per_atom": 0, "magnetic_order": "antiferromagnetic", "kind_of_order_is_decided_in_this_method": false}, "notes_on_the_results": {"notes": ["Spin–orbit coupling, which is left out, takes much of r²SCAN's gap, so the real masses may be far from these, and even several times lighter.", "Holes, whose edge lies at Γ: 25.3 mₑ along b, 42.8 at 7° from [101] and 280 at 6° from [10−1], with a harmonic mean of 45.1. Their density-of-states mass, with all bands and valleys, is 20.1 mₑ. At the edge's own wavevector, the next band of its spin lies 0.09 eV lower. Among the states within 0.1 eV of the edge, that vertical distance falls to zero.", "The gap of these bands, 0.72 eV, is well under HSE06's, 2.34, so their edges may be other states than the real ones, or have other shapes.", "A check of the slopes at some points suggests that the interpolation makes the holes about 11% too light.", "The remaining notes are on the crystal's structure and ground state.", "The magnetic order is undecided, since the lowest states are too close to rank with confidence.", "The gap depends on the order: in r²SCAN and on the same k-points, another state, with a net moment of 3.0 μB per formula unit, has a gap that is 0.11 eV narrower."], "on_the_method": {"known_error": "We have no test on magnets or on bands as narrow as its electrons' and holes', whose masses depend strongly on the functional, and whose real carriers often hop as small polarons."}}, "run_times": {"this_property": ["r²SCAN single point with band energies, 7 runs (24 atoms, 120 k-points, spin-polarised): from 2.8 min (bands at 5 k-points) to 7.0 min (bands at 320 k-points) on 16 vCPUs (Intel Xeon), summing to 30 min.", "BoltzTraP2, band interpolation and Boltzmann transport (24 atoms, 18 bands, 310 irreducible k-points): 23 s on 4 vCPUs (Intel Xeon).", "Together these used 8.1 vCPU-hours."]}}